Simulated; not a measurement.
{"formula": "Ti3In2Al", "space_group": "P4/mmm", "property": "plasma frequency and Fermi velocity", "method": {"name": "r²SCAN", "program": "The DFT code and BoltzTraP2 26.3.1", "known_error": "In our tests on 28 metals, its plasma frequencies missed the measured ones by 13% in the median and were mostly too high, most of all in the magnets Fe and FeSn, at 1.7 and 2.6 times the measured."}, "notes": ["BoltzTraP2 interpolated the bands from 680 irreducible k-points. The sums over the Fermi surface are at 300 K, without spin–orbit coupling. The plasma frequency is Drude's, unscreened. All electrons are taken to have one mean free path λ, which isn't calculated. Correlations that make electrons heavier are left out.", "These are the figures of the magnetic order that is given, and can change much with that order.", "The remaining notes are on the crystal's structure and ground state.", "r²SCAN can give a metal moments that are too large, or that the real one lacks, and can choose the wrong order."], "caution": "The crystal's structure or ground state is in some doubt; see the notes after the results.", "values": {"plasma_frequency_eV": 3.26, "rms_fermi_velocity_1e5_m_per_s": 3.68, "resistivity_times_mean_free_path_1e-16_ohm_m2": 18.2, "lowest_plasma_frequency_eV": 1.29, "highest_plasma_frequency_eV": 3.89, "resistivity_times_mean_free_path_along_best_axis_1e-16_ohm_m2": 12.9, "resistivity_times_mean_free_path_along_worst_axis_1e-16_ohm_m2": 111}, "structure": {"cell": {"a": 2.932, "c": 12.635}, "sites": [["Ti", "1a", 0, 0, 0], ["Ti", "2g", 0, 0, 0.3502], ["In", "2h", 0.5, 0.5, 0.1747], ["Al", "1d", 0.5, 0.5, 0.5]], "relaxed_in": "r²SCAN", "starting_structure": "a calculated one from the Alexandria database"}, "ground_state": {"method": "r²SCAN", "program": "dft", "energy_above_hull_meV_per_atom": 3, "magnetic_order": "antiferromagnetic", "kind_of_order_is_decided_in_this_method": false}, "notes_on_the_results": {"notes": ["The plasma frequency is 3.89 eV in the ab plane and 1.29 along c, with a root mean square of 3.26. On their own k-mesh, these sums have 0.55 states per eV and atom at the Fermi level.", "The resistivity times λ is 12.9 × 10⁻¹⁶ Ω m² in the ab plane and 111 along c, with a harmonic mean of 18.2.", "The remaining notes are on the crystal's structure and ground state.", "The magnetic order is undecided, since the lowest states are too close to rank with confidence."]}, "run_times": {"this_property": ["r²SCAN single point with band energies, 7 runs (12 atoms, 484 k-points, spin-polarised): from 18 s (bands at 55 k-points) to 55 s (bands at 680 k-points) on 16 vCPUs (AMD EPYC), summing to 4.2 min.", "BoltzTraP2, band interpolation and Boltzmann transport, 4 runs (12 atoms): from 6 s (18 bands, 120 irreducible k-points) to 14 s (18 bands, 680 irreducible k-points) on 4 vCPUs (AMD EPYC), summing to 34 s.", "Together these used 69 vCPU-minutes."]}}